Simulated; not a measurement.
{"formula": "KBeScS3", "space_group": "Cmcm", "property": "refractive index and optical absorption", "method": {"name": "r²SCAN by independent particles, moved to HSE06's gap, without excitons, local fields, phonons or spin–orbit coupling", "program": "dft", "known_error": "In our tests on 54 crystals with direct gaps over 1.2 eV, it missed the refractive index measured below the gap by 3% on average, while Abbe numbers were about a quarter too high, and absorption near the edge was often only half the measured."}, "notes": ["The onsets share the error of HSE06's gap. In our tests on 150 semiconductors to which it gave 1 to 4 eV, HSE06 missed the measured gap by 0.3 eV on average, and was up to about 1 eV too narrow in ionic ones.", "Coordinates of k are in the reciprocal axes of the conventional cell.", "The remaining notes are on the crystal's structure and ground state.", "The gap in r²SCAN is typically 20 to 30% too narrow, by our tests."], "values": {"refractive_index_at_long_wavelengths": 2.2, "electronic_permittivity": 4.82, "refractive_index_at_589_nm": 2.31, "refractive_index_at_589_nm_by_polarisation": {"along a": 2.39, "along b": 2.18, "along c": 2.34}, "birefringence_at_long_wavelengths": 0.153, "birefringence_at_589_nm": 0.207, "abbe_number": 14, "onset_of_direct_absorption_at_1_per_μm_eV": 3.18, "onset_above_band_gap_eV": 0.09, "onset_of_direct_absorption_at_10_per_μm_eV": 3.69, "direct_absorption_at_589_nm_per_μm": 0, "efficiency_of_an_ideal_solar_cell_0.5_μm_thick_by_direct_absorption_percent": 2.8}, "structure": {"cell": {"a": 3.691, "b": 14.04, "c": 9.877}, "sites": [["K", "4c", 0, 0.2588, 0.25], ["Be", "4c", 0, 0.5376, 0.25], ["Sc", "4a", 0, 0, 0], ["S", "4c", 0, 0.9464, 0.25], ["S", "8f", 0, 0.3834, 0.5715]], "relaxed_in": "r²SCAN", "starting_structure": "a calculated one from the Open Quantum Materials Database"}, "ground_state": {"method": "r²SCAN", "program": "dft", "energy_above_hull_meV_per_atom": 11, "magnetic_order": "none"}, "notes_on_the_results": {"notes": ["Every transition is moved up by 0.69 eV, which makes the least direct gap 3.17 eV, as in HSE06. The band gap in HSE06 is 3.09 eV, and without phonons nothing is absorbed between the two.", "The transition across r²SCAN's least direct gap, at the zone-boundary point k = (0, 1, 0), is allowed: its Kane energy 2|p|²/m is 1.05 eV, as a mean over polarisations (3.1 along a, 0.00 along b and 0.00 along c).", "Some polarisation reaches 1 per μm at 3.17 eV, and at 3.69 eV all of them do, a spread of 0.52 eV. By axis, it is first reached at 3.17 eV along a, 3.69 eV along b and 3.40 eV along c.", "Up to 10 eV, the mean ε₂, smoothed by 0.1 eV, has peaks of 5.3 at 4.9 eV, 7.4 at 5.9 eV and 7.3 at 8.4 eV.", "Sunlight (AM1.5G) offers 1.4 mA/cm² above the band gap of 3.09 eV, of which a film 500 nm thick on a mirror, with no reflection at its front, absorbs 1.1 by direct transitions. With only the radiative loss of a perfect absorber with that gap, a film's efficiency would be 2.8%."]}, "run_times": {"this_property": ["HSE06 single point (12 atoms, 48 k-points): 14 s on 16 vCPUs (Intel Xeon).", "r²SCAN single point with independent-particle optics (12 atoms, 80 k-points, 40-point k-mesh for the optics, 99 bands, k·p interpolation between the k-points): 68 s on 4 vCPUs (Intel Xeon).", "r²SCAN single point with independent-particle optics (12 atoms, 80 k-points, 1 k-point for the optics, 31 empty bands): 21 s on 4 vCPUs (Intel Xeon).", "Together these used 9.7 vCPU-minutes."]}}